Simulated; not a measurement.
{"formula": "K2RaSnTe4", "space_group": "I-42m", "property": "Mössbauer parameters", "of": {"nucleus": "119Sn"}, "method": {"name": "r²SCAN+rVV10", "program": "dft", "known_error": "In our tests its isomer shifts missed 27 measured ones by 0.12 mm/s on average, and its splittings were typically a quarter off, and too large for tin(II)."}, "notes": ["The parameters are for atoms at rest. Velocities are for the γ ray of 23.87 keV. The splitting has the sign of eQVzz, for the excited level's tabulated quadrupole moment Q of −132 mb (Stone, IAEA, INDC(NDS)-0833, 2021).", "The isomer shift is against CaSnO₃ or SnO₂, from the density at the nucleus by a straight line that is fitted to the measured shifts of 27 sites. How well it ranks similar crystals hasn't been tested.", "Spin–orbit coupling is left out, which can move the gradients at and beside Sn and Te. In our tests it moved some heavy elements' by next to nothing, and Bi's in Bi₂Se₃ by over half.", "The remaining notes are on the crystal's structure and ground state.", "Nearly all the compounds of Ra from which the hull is built are copies of like elements' compounds, so a missing competing phase is likelier than usual.", "Without spin–orbit coupling, a narrow gap in r²SCAN+rVV10 of a compound of Sb, Te, Hg or Tl can be too wide as well as too narrow."], "structure": {"cell": {"a": 8.426, "c": 8.512}, "sites": [["K", "4c", 0, 0.5, 0], ["Ra", "2a", 0, 0, 0], ["Sn", "2b", 0, 0, 0.5], ["Te", "8i", 0.193, 0.193, 0.3139]], "relaxed_in": "r²SCAN+rVV10", "starting_structure": "a calculated one, made by putting other elements into a structure from the Materials Project or the Crystallography Open Database, with its cell estimated from like compounds, by learned potentials and a fit to DFT's volumes"}, "values": {"sites": {"Sn": {"isomer_shift_mm_per_s": 1.78, "quadrupole_splitting_mm_per_s": -0.05, "Vzz_1e21_V_per_m2": 0.6, "asymmetry": 0, "Vzz_axis": "along c"}}}, "ground_state": {"method": "r²SCAN+rVV10", "program": "dft", "energy_above_hull_meV_per_atom": 0, "magnetic_order": "none"}, "notes_on_the_results": {"notes": ["By Löwdin's projections, Sn's valence shell holds 1.35 s and 2.29 p electrons, of which the p orbital along the axis of Vzz holds 0.75 electrons, and the two across it 0.77 each on average. These counts move charge from anions to cations, so they compare only between sites with like neighbours, and to about 0.03 electron. In our tests an imbalance of under 0.2 electron followed the gradient poorly. In a few test crystals an s electron was worth about +3.6 mm/s of shift, and a p electron −0.4."]}, "run_times": {"this_property": ["r²SCAN+rVV10 single point with electric field gradients (8 atoms, 5×5×5 k-mesh): 37 s on 4 vCPUs (Intel Xeon).", "r²SCAN+rVV10 single point (8 atoms, 5×5×5 k-mesh): 50 s on 4 vCPUs (Intel Xeon).", "Together these used 5.8 vCPU-minutes."]}}